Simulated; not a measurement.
{"formula": "RbKGa3", "space_group": "I4/mmm", "property": "spin–orbit splittings at the band edges", "method": {"name": "r²SCAN with spin–orbit coupling", "program": "dft", "known_error": "In our tests on 11 semiconductors with no atom heavier than tellurium, r²SCAN's split-off energies were typically 5% under the measured ones (in Carrier and Wei, arXiv:cond-mat/0403409), while its gaps are usually too narrow, and its spin splittings have had only one test against measurement (Sakano et al., arXiv:1205.3005)."}, "notes": ["The bands, and so the gap, were made self-consistent with spin–orbit coupling, with no atom moved.", "The crystal has an inversion, which with time reversal keeps every level twofold, so no band's spins are split.", "Coordinates of k are in the reciprocal axes of the conventional cell."], "caution": "The crystal's structure or ground state is in some doubt; see the notes after the results.", "values": {"r²SCAN_gap_without_the_coupling_eV": 0.43, "r²SCAN_gap_with_the_coupling_eV": 0.43, "valence_top_at": "zone-boundary point k = (0.5, 0.5, 0.5)", "conduction_bottom_at": "Γ", "valence_spin_splitting_meV": 0, "valence_spin_splitting_coefficient_α_eV_Å": 0, "conduction_spin_splitting_meV": 0, "conduction_spin_splitting_coefficient_α_eV_Å": 0}, "structure": {"cell": {"a": 6.142, "c": 15.095}, "sites": [["Rb", "4d", 0, 0.5, 0.25], ["K", "4e", 0, 0, 0.3926], ["Ga", "4e", 0, 0, 0.1344], ["Ga", "8i", 0.294, 0, 0]], "relaxed_in": "r²SCAN", "starting_structure": "a calculated one from the Open Quantum Materials Database"}, "ground_state": {"method": "r²SCAN", "program": "dft", "energy_above_hull_meV_per_atom": 6, "magnetic_order": "none"}, "notes_on_the_results": {"notes": ["Without the coupling, neither edge is a threefold level that lies clear of the other bands, so no split-off energy is given.", "The remaining notes are on the crystal's structure and ground state.", "In r²SCAN, a gap as narrow as this crystal's is often half the real one, or less."]}, "run_times": {"this_property": ["r²SCAN+SOC single point with band energies (10 atoms, 75 k-points, with a search for the band edges over many further k-points): 21 s on 16 vCPUs (Intel Xeon)."]}}